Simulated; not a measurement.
{"formula": "Ga2CrSbO8", "space_group": "Cmmm", "property": "relaxed structure and formation energy", "method": {"name": "r²SCAN+U (U = 1 eV on Cr)", "program": "dft", "known_error": "On oxides and halides with a U in our tests, it missed measured formation enthalpies by 0.03 eV per atom and volumes by 1% on average. Its competing phases and elements may have used any of our builds. Put on one zero, their energies agreed within 0.13 meV per atom in nine of ten, but about one magnetic run in fifty ended in another state."}, "notes": ["A learned potential took the relaxation's first steps, and DFT finished it. No distortion of lower symmetry was looked for, except any that an order of spins or orbitals brings, so the crystal may be unstable against one.", "The values with spin–orbit coupling rest on a further run, with no atom moved and the spins started along c. All the others leave it out.", "The hull is built from a list of measured and predicted phases of these elements, in the same method. Most of those were relaxed by a learned potential and then loosely by DFT, which in a few left the potential's cell as it was.", "The energies of the metals with a U, and of O₂, F₂ and Cl₂, each have a shift that is fitted to measured formation enthalpies.", "A label such as O1 counts that element's sites, in the structure's order.", "Our list of phases has no other structure of this formula, so none was compared.", "Its gap is called direct or indirect in the zone of the magnetic cell, which is twice as large as the crystal's primitive cell and folds its bands.", "r²SCAN+U can choose the wrong magnetic order, or give one to a crystal that really has none."], "caution": "Some of these results are doubtful; see the notes after them.", "structure": {"cell": {"a": 6.294, "b": 6.465, "c": 5.997}, "sites": [["Ga", "4k", 0, 0, 0.2461], ["Cr", "2b", 0.5, 0, 0], ["Sb", "2c", 0.5, 0, 0.5], ["O", "4g", 0.2104, 0, 0], ["O", "4h", 0.1927, 0, 0.5], ["O", "8n", 0, 0.3068, 0.2389]], "relaxed_in": "r²SCAN+U (U = 1 eV on Cr)", "before_relaxation": {"source": "a calculated one from the Alexandria database", "space_group": "Cmmm", "cell": {"a": 6.388, "b": 6.588, "c": 6.078}, "sites": [["Ga", "4k", 0, 0, 0.2459], ["Cr", "2b", 0.5, 0, 0], ["Sb", "2c", 0.5, 0, 0.5], ["O", "4g", 0.2072, 0, 0], ["O", "4h", 0.1919, 0, 0.5], ["O", "8n", 0, 0.3079, 0.2397]]}}, "values": {"formation_energy_eV_per_atom": -1.853, "energy_above_hull_meV_per_atom": 70, "band_gap_eV": 0.3, "gap_is_direct": false, "least_direct_gap_eV": 0.7, "density_g_per_cm3": 6.0, "volume_Å3_per_atom": 10.17, "magnetic_order": "antiferromagnetic", "kind_of_order_is_decided_in_this_method": true, "net_moment_μB_per_formula_unit": 0.0, "formation_energy_with_spin_orbit_eV_per_atom": -1.849, "band_gap_with_spin_orbit_eV": 0.3, "dimensions_of_bonding": 3, "is_polar": false, "nearest_neighbours_Å": {"Cr–O": 1.82, "Sb–O": 1.93, "Ga–O": 1.95}, "neighbours": {"Ga": "6 O (2 at 1.95 and 4 at 1.98 Å) [GaO₆ octahedron, angles 77 to 100°]", "Cr": "6 O (2 at 1.82 and 4 at 1.90 Å) [CrO₆ octahedron, angles 82 to 98°]", "Sb": "6 O (2 at 1.93 and 4 at 2.00 Å) [SbO₆ octahedron, angles 77 to 103°]", "O1": "1 Cr at 1.82 Å and 2 Ga at 1.98 Å", "O2": "1 Sb at 1.93 Å and 2 Ga at 1.95 Å", "O3": "1 Cr at 1.90 Å, 1 Ga at 1.98 Å and 1 Sb at 2.00 Å"}, "shortest_distances_of_other_pairs_Å": {"Ga–Ga": 2.95, "Cr–Sb": 3.0, "Ga–Cr": 3.48, "Ga–Sb": 3.5}, "lowest_mixture_of_other_formulas": [{"formula": "GaSbO4", "space_group": "I4_1md", "share_of_atoms": 0.5, "formation_energy_eV_per_atom": -1.896, "structure_is_from": "OQMD"}, {"formula": "Cr5O12", "space_group": "Pbcn", "share_of_atoms": 0.283, "formation_energy_eV_per_atom": -1.84, "structure_is_from": "the Materials Project"}, {"formula": "Ga2O3", "space_group": "C2/m", "share_of_atoms": 0.208, "formation_energy_eV_per_atom": -2.176, "structure_is_from": "the Materials Project"}, {"formula": "O2", "share_of_atoms": 0.008}], "energy_above_that_mixture_meV_per_atom": 70}, "notes_on_the_results": {"notes": ["Through its 6 O, Ga shares edges with 2 Ga, and corners with 4 Cr and 4 Sb. Through its 6 O, Cr shares edges with 2 Sb, and corners with 8 Ga. Through its 6 O, Sb shares edges with 2 Cr, and corners with 8 Ga.", "The formation energy is relative to α-Ga, Cr's fitted energy, rhombohedral Sb and O₂'s fitted energy.", "Occupations of the d shells' natural orbitals, out of 1 for each spin, with U = 1 eV on Cr: Cr, majority 0.98, 0.50, 0.47, 0.44, 0.41 and minority 0.39, 0.37, 0.28, 0.26, 0.11.", "The electrons with a U may settle in several states, and this is the lowest that a search found in this cell.", "In our tests on oxides of tetravalent or pentavalent Cr, so narrow a gap in r²SCAN with a U was typically a quarter of HSE06's. So it may be several times too narrow, though the only one that we could set against measurement was too wide."]}, "run_times": {"relaxation_and_ground_state": ["The learned potential PET-OMat, first guess at the structure, which DFT may not use (12 atoms): 8 s on 4 vCPUs (AMD EPYC).", "r²SCAN+U single point, 15 runs: from 10 s (12 atoms, 216 k-points, light settings) to 26 s (12 atoms, 250 k-points, spin-polarised, light settings) on 4 vCPUs (AMD EPYC), summing to 4.3 min.", "r²SCAN+U single point, 11 runs (spin-polarised): from 10 s (24 atoms, 5×5×5 k-mesh, light settings) to 27 s (24 atoms, 384 k-points) on 16 vCPUs (AMD EPYC), summing to 2.7 min.", "r²SCAN+U search for the lowest filling of the orbitals, 2 runs (spin-polarised, light settings): 15 s (12 atoms, 32 k-points) and 21 s (24 atoms, 16 k-points) on 4 vCPUs (AMD EPYC).", "r²SCAN+U relaxation, 2 runs (12 atoms, spin-polarised): 11 s (150 k-points, 7 steps) and 12 s (288 k-points, 2 steps) on 16 vCPUs (AMD EPYC).", "r²SCAN+U single point with band energies, 4 runs (24 atoms, spin-polarised): from 14 s (64 k-points, bands at 12 k-points) to 43 s (384 k-points, bands at 103 k-points) on 16 vCPUs (AMD EPYC), summing to 1.8 min.", "r²SCAN+U+SOC single point with band energies (24 atoms, 64 k-points, bands at 12 k-points): 2.7 min on 16 vCPUs (AMD EPYC).", "Together these used 2.4 vCPU-hours."]}}